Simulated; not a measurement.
{"formula": "Tl2TiF6", "space_group": "P-3m1", "property": "band gap under pressure", "method": {"name": "r²SCAN, from cells of slightly less and more volume with the shape and atoms relaxed, at 0 K", "program": "dft", "known_error": "In our tests of r²SCAN on nine mostly stiff crystals without moments, the gap's dE/d ln V was on average 1.0 eV from the measured one and its dE/dP 7 meV per GPa, though a soft crystal's error per GPa can be many times that."}, "notes": ["The slopes leave out spin–orbit coupling, which can change them.", "The remaining notes are on the crystal's structure and ground state.", "The gap of a halide in r²SCAN is typically 25 to 35% too narrow, by our tests."], "values": {"gap_slope_with_pressure_meV_per_GPa": -169, "gap_slope_with_log_volume_eV": 5.77, "least_direct_gap_slope_with_log_volume_eV": 5.38, "hydrostatic_bulk_modulus_GPa": 34.1}, "structure": {"cell": {"a": 5.923, "c": 4.777}, "sites": [["Tl", "2d", "1/3", "2/3", 0.311], ["Ti", "1a", 0, 0, 0], ["F", "6i", 0.1515, 0.8485, 0.7797]], "relaxed_in": "r²SCAN", "starting_structure": "a calculated one from the Materials Project"}, "ground_state": {"method": "r²SCAN", "program": "dft", "energy_above_hull_meV_per_atom": 0, "band_gap_eV": 4.12, "band_gap_with_spin_orbit_eV": 4.11, "magnetic_order": "none"}, "notes_on_the_results": {"notes": ["With 2% less and more volume (steps of 0.02 in ln V), and the shape and atoms relaxed, the pressure changes by +0.72 and −0.64 GPa, which is a bulk modulus of 34.1 GPa. Each 1% of volume changes a by 0.25% and c by 0.51%.", "The r²SCAN gap changes by −117 meV when squeezed and by +114 meV when stretched, so dE/d ln V is 5.77 eV and dE/dP is −169.1 meV per GPa.", "The least direct gap changes by −113 meV when squeezed and by +102 meV when stretched, so its dE/d ln V is 5.38 eV and its dE/dP is −157.6 meV per GPa."]}, "run_times": {"this_property": ["r²SCAN relaxation in a fixed cell, 5 runs (9 atoms, 384 k-points): from 6 s (3 steps) to 12 s (4 steps) on 16 vCPUs (AMD EPYC), summing to 44 s.", "r²SCAN single point with band energies, 3 runs (9 atoms, 80 k-points, bands at 50 k-points): 7 to 8 s each on 4 vCPUs (AMD EPYC), summing to 22 s.", "Together these used 13 vCPU-minutes."]}}